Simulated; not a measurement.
{"formula": "S", "space_group": "Cc", "property": "relaxed structure and formation energy", "method": {"name": "r²SCAN+rVV10", "program": "dft", "known_error": "On crystals of molecules or chains in our tests, it missed measured formation enthalpies by 0.07 eV per atom and volumes by 3% on average. Its competing phases and elements may have used any of our builds. Put on one zero, their energies agreed within 0.13 meV per atom in nine of ten, but about one magnetic run in fifty ended in another state."}, "notes": ["A learned potential took the relaxation's first steps, and DFT finished it. No distortion of lower symmetry was looked for, except any that an order of spins or orbitals brings, so the crystal may be unstable against one.", "The hull is built from a list of measured and predicted phases of these elements, in the same method. Most of those were relaxed by a learned potential and then loosely by DFT, which in a few left the potential's cell as it was.", "A label such as S1 counts that element's sites, in the structure's order.", "The gap in r²SCAN+rVV10 is typically 20 to 30% too narrow, by our tests."], "caution": "Some of these results are doubtful; see the notes after them.", "structure": {"cell": {"a": 7.655, "b": 14.708, "c": 5.772, "beta": 113.18}, "sites": [["S", "4a", 0, 0.0422, 0], ["S", "4a", 0.1168, 0.3323, 0.4725], ["S", "4a", 0.2106, 0.2004, 0.5088], ["S", "4a", 0.3294, 0.1707, 0.8895], ["S", "4a", 0.3532, 0.4411, 0.1334]], "relaxed_in": "r²SCAN+rVV10", "before_relaxation": {"source": "a calculated one from the Open Quantum Materials Database", "space_group": "Cc", "cell": {"a": 8.295, "b": 14.944, "c": 5.851, "beta": 116.06}, "sites": [["S", "4a", 0, 0.0493, 0], ["S", "4a", 0.1157, 0.3258, 0.4781], ["S", "4a", 0.2052, 0.1954, 0.5342], ["S", "4a", 0.3514, 0.1722, 0.9209], ["S", "4a", 0.3638, 0.4469, 0.1259]]}}, "values": {"formation_energy_eV_per_atom": 0.084, "energy_above_hull_meV_per_atom": 84, "cohesive_energy_eV_per_atom": 2.99, "band_gap_eV": 2.14, "gap_is_direct": false, "least_direct_gap_eV": 2.47, "density_g_per_cm3": 1.78, "volume_Å3_per_atom": 29.87, "magnetic_order": "none", "dimensions_of_bonding": 1, "is_polar": true, "nearest_neighbours_Å": {"S–S": 1.98}, "neighbours": {"S1": "2 S at 1.98 and 2.18 Å (108° apart)", "S2": "2 S at 2.05 and 2.06 Å (108° apart)", "S3": "2 S at 2.05 and 2.07 Å (107° apart)", "S4": "2 S at 2.06 and 2.07 Å (104° apart)", "S5": "2 S at 1.98 and 2.18 Å (98° apart)"}}, "measured": ["Measured on S (orthorhombic, Fddd): band gap 2.6 eV.", "Measured on S (Fddd): band gap 2.5 eV.", "Measured on S (Fddd): band gap 2.6 eV (300 K).", "Measured on S (Fddd): cohesive energy 276.98 kJ/mol (atomisation enthalpy from standard state).", "Measured on S (Fddd): cohesive energy 2.85 eV per atom (experimental).", "Measured on S (Fddd): cohesive energy 279 kJ/mol (enthalpy of atomization).", "Measured on S (S8 molecular solid, Fddd): density 2.07 g/cm³ (298 K).", "Measured on S (orthorhombic, Fddd): density 2.1 g/cm³.", "Measured on S (rhombic, Fddd): density 2.08 g/cm³.", "Measured on S (monoclinic, P21/c): formation enthalpy 0.071 kcal/mol (298.15 K).", "Measured on S (monoclinic, P21/c): formation enthalpy 0.3 kJ/mol, or 0.00311 eV/atom (298 K, relative to rhombic S).", "Measured on S (monoclinic, P21/c): formation enthalpy 0.3 kJ/mol, or 0.00311 eV/atom (relative to orthorhombic S).", "Measured on S (Fddd): volume 26.15 Å³/atom (293 K, diffraction).", "Measured on S (Fddd): volume 25.78 Å³/atom (diffraction).", "Measured on S (Fddd): volume 25.32 Å³/atom (diffraction)."], "notes_on_the_results": {"notes": ["In a separate calculation of its elastic constants at 0 K, a strain lowered the structure's energy, so it came out mechanically unstable. These values are for it undistorted.", "The strongest bonds, judged by their lengths, form chains, and the shortest contact between those is S–S at 3.41 Å.", "The formation energy is relative to orthorhombic S₈.", "Another structure of this formula, a measured one (COD 9011362) in space group Fddd, made of separate S₈ molecules, lies 84 meV per atom below the crystal. That structure has a formation energy of 0.000 eV per atom and 25.2 Å³ per atom, and is listed with 32 atoms in its primitive cell. On its own mesh of k-points, that structure's gap is 2.2 eV in r²SCAN+rVV10.", "No moments survive from a start with parallel spins.", "The band gap is indirect, from Γ to a point near k = (0.46, 0, −0.47). The least direct gap lies at Γ. Here k is in the reciprocal axes of the conventional cell."]}, "run_times": {"relaxation_and_ground_state": ["The learned potential PET-MAD, first guess at the structure, which DFT may not use (10 atoms): 12 s on 4 vCPUs (Intel Xeon).", "r²SCAN+rVV10 single point (10 atoms, 36 k-points, spin-polarised): 14 s on 4 vCPUs (Intel Xeon).", "r²SCAN+rVV10 relaxation, 3 runs (10 atoms): from 4 s (36 k-points, 2 steps) to 14 s (36 k-points, 13 steps) on 16 vCPUs (AMD EPYC), summing to 27 s.", "r²SCAN+rVV10 single point with band energies (10 atoms, 36 k-points, bands at 99 k-points): 8 s on 16 vCPUs (AMD EPYC).", "r²SCAN+rVV10 single point with band energies (10 atoms, 36 k-points, bands at 38 k-points): 15 s on 4 vCPUs (Intel Xeon).", "Together these used 12 vCPU-minutes."]}}